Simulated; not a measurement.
{"formula": "Cs3KCl4", "space_group": "Cmmm", "property": "refractive index and optical absorption", "method": {"name": "r²SCAN+rVV10 by independent particles, moved to HSE06's gap, without excitons, local fields, phonons or spin–orbit coupling", "program": "dft", "known_error": "In our tests on 54 crystals with direct gaps over 1.2 eV, it missed the refractive index measured below the gap by 3% on average, while Abbe numbers were about a quarter too high, and absorption near the edge was often only half the measured."}, "notes": ["The onsets rest on HSE06's gap, which is too narrow in such halides, and leave out excitons, which lower a real edge and so take back part of that error. In our tests on five, that gap lay from 1.5 eV under the measured edge of absorption to 0.3 above it.", "The remaining notes are on the crystal's structure and ground state.", "The gap of a halide in r²SCAN+rVV10 is typically 25 to 35% too narrow, by our tests."], "caution": "Some of these results are doubtful; see the notes after them.", "values": {"refractive_index_at_long_wavelengths": 1.57, "electronic_permittivity": 2.47, "refractive_index_at_589_nm": 1.59, "birefringence_at_long_wavelengths": 0.001, "birefringence_at_589_nm": 0.001, "abbe_number": 49, "onset_of_direct_absorption_at_1_per_μm_eV": 6.24, "onset_above_band_gap_eV": 0.11, "onset_of_direct_absorption_at_10_per_μm_eV": 6.81, "direct_absorption_at_589_nm_per_μm": 0, "efficiency_of_an_ideal_solar_cell_0.5_μm_thick_by_direct_absorption_percent": 0.0}, "structure": {"cell": {"a": 9.609, "b": 13.53, "c": 4.767}, "sites": [["Cs", "2a", 0, 0, 0], ["Cs", "4f", 0.25, 0.25, 0.5], ["K", "2b", 0.5, 0, 0], ["Cl", "4h", 0.2688, 0, 0.5], ["Cl", "4i", 0, 0.261, 0]], "relaxed_in": "r²SCAN+rVV10", "starting_structure": "a calculated one from the Alexandria database"}, "ground_state": {"method": "r²SCAN+rVV10", "program": "dft", "energy_above_hull_meV_per_atom": 47, "magnetic_order": "none"}, "notes_on_the_results": {"notes": ["Every transition is moved up by 0.82 eV, which makes the least direct gap 6.20 eV, as in HSE06. The band gap in HSE06 is 6.13 eV, and without phonons nothing is absorbed between the two.", "The transition across r²SCAN+rVV10's least direct gap, at Γ, is allowed: its Kane energy 2|p|²/m is 3.19 eV, as a mean over polarisations (2.6 along a, 3.9 along b and 3.1 along c). That is summed over the 3 transitions within about 0.03 eV of the lowest.", "The polarisations' onsets lie close together: their spread, from where one reaches 1 per μm to where all do, is 0.04 eV.", "Up to 13 eV, the mean ε₂, smoothed by 0.1 eV, has peaks of 2.6 at 8.9 eV, 3.7 at 10.3 eV and 2.6 at 11.4 eV.", "Spin–orbit coupling, which is left out, narrows the band gap by 0.07 eV, and may move the onsets by as much."]}, "run_times": {"this_property": ["HSE06 single point (8 atoms, 16 k-points): 11 s on 16 vCPUs (Intel Xeon).", "r²SCAN+rVV10 single point with independent-particle optics (8 atoms, 54 k-points, 85 bands, k·p interpolation between the k-points): 24 s on 4 vCPUs (Intel Xeon).", "r²SCAN+rVV10 single point with independent-particle optics (8 atoms, 54 k-points, 1 k-point for the optics, 28 empty bands): 17 s on 4 vCPUs (Intel Xeon).", "Together these used 5.7 vCPU-minutes."]}}